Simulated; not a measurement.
{"formula": "Y3ZrS6", "space_group": "R-3", "property": "electric field gradients and quadrupole couplings", "method": {"name": "r²SCAN", "program": "dft", "known_error": "In our tests on 74 crystals, none a known magnet or with a U, 83 quadrupole couplings lay typically 10% from the measured ones, but small ones can be far off, and in four salts with nearly degenerate d orbitals Fe's Mössbauer splittings were mostly 1.6 to 3 times too large."}, "notes": ["The gradients are for atoms at rest. Vzz is the tensor's principal value of largest size. A coupling is the size of eQVzz/h, for the isotope's tabulated quadrupole moment Q (Stone, IAEA, INDC(NDS)-0833, 2021). A site's number counts its element's sites in the structure's order.", "The remaining notes are on the crystal's structure and ground state.", "r²SCAN can give a metal moments that are too large, or that the real one lacks, and can choose the wrong order."], "caution": "Some of these results are doubtful; see the notes after them.", "values": {"sites": {"Y": {"Vzz_1e21_V_per_m2": -4.77, "asymmetry": 0.38}, "Zr1": {"Vzz_1e21_V_per_m2": 5.01, "asymmetry": 0.41, "isotope": "91Zr", "quadrupole_coupling_size_MHz": 21.3, "highest_NQR_line_MHz": 6.21}, "Zr2": {"Vzz_1e21_V_per_m2": 6.06, "asymmetry": 0.32, "isotope": "91Zr", "quadrupole_coupling_size_MHz": 25.8, "highest_NQR_line_MHz": 7.59}, "S1": {"Vzz_1e21_V_per_m2": -0.96, "asymmetry": 0.44, "isotope": "33S", "quadrupole_coupling_size_MHz": 1.61, "highest_NQR_line_MHz": 0.833}, "S2": {"Vzz_1e21_V_per_m2": 1.58, "asymmetry": 0.61, "isotope": "33S", "quadrupole_coupling_size_MHz": 2.66, "highest_NQR_line_MHz": 1.41}}}, "structure": {"cell": {"a": 11.348, "c": 13.315}, "sites": [["Y", "18f", 0.052, 0.272, 0.1975], ["Zr", "3a", 0, 0, 0], ["Zr", "3b", 0, 0, 0.5], ["S", "18f", 0.0214, 0.2057, 0.3959], ["S", "18f", 0.0316, 0.1935, 0.8819]], "relaxed_in": "r²SCAN", "starting_structure": "a calculated one from the Alexandria database"}, "ground_state": {"method": "r²SCAN", "program": "dft", "energy_above_hull_meV_per_atom": 91, "magnetic_order": "ferromagnetic", "kind_of_order_is_decided_in_this_method": false}, "notes_on_the_results": {"notes": ["By Löwdin's projections, S1's p orbital along the axis of Vzz holds 1.63 electrons, and the two across it 1.60 each on average; S2's p orbital along the axis of Vzz holds 1.60 electrons, and the two across it 1.62 each on average. These counts move charge from anions to cations, so they compare only between sites with like neighbours, and to about 0.03 electron. In our tests an imbalance of under 0.2 electron followed the gradient poorly.", "At Y, Zr1 and Zr2, a coarser mesh of k-points may change the gradient by up to a quarter, or by 0.04 × 10²¹ V/m² where it is small.", "The gradients are those of the magnetic state, whose order, uneven filling of the orbitals or slight distortion can give a site a gradient or an asymmetry that the structure's symmetry forbids. Where it makes a site's atoms differ, the largest is given. Vzz runs from −0.96 to +0.61 at S1, from −1.20 to +1.58 at S2 and from −4.77 to −4.54 at Y. An NQR line leaves out the hyperfine field of that order, which would split it.", "The remaining notes are on the crystal's structure and ground state.", "The magnetic order is undecided, since the lowest states are too close to rank with confidence.", "A distortion to a lower symmetry strains the crystal by up to 0.2% and shifts atoms by up to 0.05 Å, which is averaged out in the structure that is given.", "The ground state's bands, in r²SCAN, touch or overlap only slightly, and that functional can close a real gap."]}, "run_times": {"this_property": ["r²SCAN single point with electric field gradients, 2 runs (20 atoms, spin-polarised): 2.4 min (200 k-points) and 5.2 min (384 k-points) on 16 vCPUs (AMD EPYC).", "r²SCAN single point (20 atoms, 200 k-points, spin-polarised): 3.0 min on 16 vCPUs (AMD EPYC).", "Together these used 2.8 vCPU-hours."]}}